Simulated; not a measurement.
{"formula": "SrCaAuSb", "space_group": "F-43m", "property": "band gap", "method": {"name": "HSE06, without phonons or spin–orbit coupling, but for the values that name the coupling", "program": "dft"}, "notes": ["The change that spin–orbit coupling makes to the gap is from HSE06 made self-consistent with it.", "In our tests on 16 gaps under 4 eV, HSE06 with the coupling was 0.2 eV narrower than measured on average, and it can be 1 eV narrower in an ionic crystal."], "values": {"band_gap_eV": 0.72, "gap_type": "direct", "valence_top_at": "L", "conduction_bottom_at": "L", "least_direct_gap_eV": 0.72, "band_gap_with_spin_orbit_eV": 0.49, "least_direct_gap_with_spin_orbit_eV": 0.49}, "structure": {"cell": {"a": 7.646}, "sites": [["Sr", "4a", 0, 0, 0], ["Ca", "4b", 0.5, 0.5, 0.5], ["Au", "4c", 0.25, 0.25, 0.25], ["Sb", "4d", 0.75, 0.75, 0.75]], "relaxed_in": "r²SCAN+rVV10", "starting_structure": "a calculated one from the Alexandria database"}, "ground_state": {"method": "r²SCAN+rVV10", "program": "dft", "energy_above_hull_meV_per_atom": 47, "band_gap_eV": 0.67, "band_gap_with_spin_orbit_eV": 0.42, "magnetic_order": "none"}, "notes_on_the_results": {"on_the_method": {"known_error": "In our tests on 27 semiconductors to which it gave under 1 eV, HSE06 missed the measured gap by 0.2 eV on average."}}, "run_times": {"this_property": ["HSE06 single point with band energies, 2 runs (4 atoms): 7 s (3×3×3 k-mesh, bands at 1 k-point) and 16 s (5×5×5 k-mesh, bands at 4 k-points) on 16 vCPUs (AMD EPYC).", "HSE06+SOC single point with band energies (4 atoms, 3×3×3 k-mesh, bands at 1 k-point): 23 s on 16 vCPUs (AMD EPYC).", "Together these used 12 vCPU-minutes."]}}